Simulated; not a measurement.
{"formula": "Ba5Sn2P6", "space_group": "Pbam", "property": "refractive index and optical absorption", "method": {"name": "r²SCAN+rVV10 by independent particles, moved to HSE06's gap, without excitons, local fields, phonons or spin–orbit coupling", "program": "dft", "known_error": "In our tests on 54 crystals with direct gaps over 1.2 eV, it missed the refractive index measured below the gap by 3% on average, while Abbe numbers were about a quarter too high, and absorption near the edge was often only half the measured."}, "caution": "Some of these results are doubtful; see the notes after them.", "structure": {"cell": {"a": 12.812, "b": 14.532, "c": 4.243}, "sites": [["Ba", "2a", 0, 0, 0], ["Ba", "4g", 0.1182, 0.2385, 0], ["Ba", "4g", 0.1241, 0.5707, 0], ["Sn", "4h", 0.2188, 0.8991, 0.5], ["P", "4g", 0.1426, 0.8128, 0], ["P", "4h", 0.085, 0.3971, 0.5], ["P", "4h", 0.1753, 0.0695, 0.5]], "relaxed_in": "r²SCAN+rVV10", "starting_structure": "a guess, made by putting other elements into another crystal's structure, and relaxing or resizing it with learned potentials"}, "values": {"refractive_index_at_long_wavelengths": 3.01, "electronic_permittivity": 9.07, "refractive_index_at_589_nm": 3.48, "refractive_index_at_589_nm_by_polarisation": {"along a": 3.37, "along b": 3.39, "along c": 3.68}, "birefringence_at_long_wavelengths": 0.054, "birefringence_at_589_nm": 0.311, "abbe_number": null, "onset_of_direct_absorption_at_1_per_μm_eV": 1.1, "onset_above_band_gap_eV": 0.31, "onset_of_direct_absorption_at_10_per_μm_eV": 2.09, "direct_absorption_at_589_nm_per_μm": 10, "efficiency_of_an_ideal_solar_cell_0.5_μm_thick_by_direct_absorption_percent": 20.2}, "ground_state": {"method": "r²SCAN+rVV10", "program": "dft", "energy_above_hull_meV_per_atom": 8, "magnetic_order": "none"}, "notes_on_the_results": {"notes": ["Every transition is moved up by 0.36 eV, which makes the least direct gap 0.79 eV, as in HSE06. That is also its band gap.", "The transition across r²SCAN+rVV10's least direct gap, at Γ, is weak: its Kane energy 2|p|²/m is 0.06 eV, as a mean over polarisations (0.00 along a, 0.00 along b and 0.18 along c). The first transition at that point whose mean Kane energy is 1 eV or more lies 0.90 eV higher.", "Direct absorption that is under 1 per μm, but can still matter in a thick piece, begins at the least direct gap of 0.79 eV.", "Some polarisation reaches 1 per μm at 1.05 eV, and at 1.20 eV all of them do, a spread of 0.14 eV. By axis, it is first reached at 1.13 eV along a, 1.05 eV along b and 1.20 eV along c.", "Up to 8 eV, the mean ε₂, smoothed by 0.1 eV, has peaks of 10 at 3.6 eV and 10 at 5.5 eV.", "Light of 589 nm lies above the direct gap, so the index there is the real part of a complex one, which we haven't tested and which can change fast with the wavelength. The mean index rises by 0.1542 from 656 to 486 nm, for an Abbe number of 16.0, which doesn't count, since the crystal absorbs at or near those wavelengths.", "Sunlight (AM1.5G) offers 55.0 mA/cm² above the band gap of 0.79 eV, of which a film 500 nm thick on a mirror, with no reflection at its front, absorbs 43.7. With only the radiative loss of a perfect absorber with that gap, a film's efficiency would be 20.2%.", "The onsets share the error of HSE06's gap. In our tests on 27 semiconductors to which it gave under 1 eV, HSE06 missed the measured gap by 0.2 eV on average.", "The remaining notes are on the crystal's structure and ground state.", "In r²SCAN+rVV10, a gap as narrow as this crystal's is often half the real one, or less."]}, "run_times": {"this_property": ["HSE06 single point with band energies (26 atoms, 12 k-points, bands at 5 k-points): 30 s on 32 vCPUs (AMD EPYC).", "r²SCAN+rVV10 single point with independent-particle optics (26 atoms, 60 k-points, 30-point k-mesh for the optics, 296 bands, k·p interpolation between the k-points): 73 s on 16 vCPUs (AMD EPYC).", "r²SCAN+rVV10 single point with independent-particle optics (26 atoms, 60 k-points, 1 k-point for the optics, 84 empty bands): 29 s on 16 vCPUs (AMD EPYC).", "Together these used 43 vCPU-minutes."]}}